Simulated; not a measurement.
{"series": "A molecule breaks one of a surface atom's bonds (the etchant: F₂; the proton's relay: none; the surface: Ge(100)-(2×1), with one Cl on each dimer atom; the site: 1; the atom's end groups at first: Cl; the kind of bond: one to the solid; the earlier steps' gas: Cl₂)", "what_changes": "the number of earlier steps on that atom", "about": "These values are gathered from the members' own records, and the series may have further members that aren't given here. A pair of members is compared in the methods that have both. The methods disagree on it if two put it in opposite orders, each by more than any stated margin, and it's otherwise too close to tell if one is within that margin. Signs are counted likewise. A percentage is null where the mean size is within the margin. Agreement between methods doesn't show that they're right.", "quantities": [{"quantity": "the reaction energy, in eV", "methods_and_checks": ["Plane-wave PAW DFT on slabs in VASP 6.6.1, with no zero-point terms. A learned potential proposed the structures, r²SCAN+rVV10 converged them, and any other method is a single point on those. Where 17 saddles from the same search were set against experiments, mostly for small molecules on silicon and metals, r²SCAN+rVV10's energy from the gas was off by 0.38 eV on average (70% of their mean size), and too low in 16. Against seven measured activation energies of eliminations from silanes, halodisilanes and germanes in the gas, r²SCAN+rVV10 with zero-point terms was off by 0.18 eV on average (8%), and missed our mark on the changes between like reactions (0.28 eV off, or about 100% of their mean size). On those molecules ωB97M-V (7%) and CCSD(T) (5%) met our marks. The highest step of one atom's removal didn't predict the measured activation energies of eight whole etches of Si and SiO₂, and missed our mark. Three of those, all by halogens or their atoms, had a stage for which no path to a stable product was found, and the other five were off by 0.8 eV on average (about 80%). These checks, and any counts of repeated searches, are from calculations in our DFT code, another code. The quickest 26 of 28 steps that were searched afresh in both codes had the same sort of outcome, though in one a search found only a part of the path. Their r²SCAN+rVV10 barriers and other energies differed by a mean 0.018 eV (under 2%), and by at most 0.05 eV but for two reaction energies (0.13 and 0.28 eV), whose searches probably found different products. The other 2 weren't compared. RPBE has no dispersion term, so can put a state that dispersion binds, as it does a large adsorbed molecule, far too high. The methods' agreement is therefore also counted without it."], "members": [{"member": "0, (*Ge)₂(*GeCl)GeCl, bond to *GeCl (a dimer bond)", "note": "Its own record lists a doubt. A search for the etchant's first reaction there has a record of its own. It's to the lowest product found. The first search's product gives -5.78 eV in r²SCAN+rVV10.", "r²SCAN+rVV10": -6.51, "HSE06-D3(BJ)": -6.22, "rev-vdW-DF2": -6.11, "RPBE": -5.28}, {"member": "1, (*Ge)₂GeCl₂, bond to *Ge (a back bond)", "note": "Its own record lists a doubt. A search for the etchant's first reaction there has a record of its own. Its layer is crowded, and the value includes that strain or its relief.", "r²SCAN+rVV10": -6.88, "HSE06-D3(BJ)": -6.55, "rev-vdW-DF2": -6.35, "RPBE": -5.73}], "agreement": {"margin": 0.03, "all methods but RPBE": {"on_each_member's_sign": {"agree": 2, "disagree": 0}, "on_each_pair's_order": {"agree": 1, "disagree": 0}}, "all methods": {"on_each_member's_sign": {"agree": 2, "disagree": 0}, "on_each_pair's_order": {"agree": 1, "disagree": 0}}, "HSE06-D3(BJ) against r²SCAN+rVV10": {"on_each_member's_sign": {"agree": 2, "disagree": 0}, "on_each_pair's_order": {"agree": 1, "disagree": 0}, "mean_difference": 0.31, "mean_absolute_difference_as_percent_of_the_mean_size": 4.6, "mean_absolute_difference_in_changes_between_members_as_percent_of_their_mean_size": 10.8}, "rev-vdW-DF2 against r²SCAN+rVV10": {"on_each_member's_sign": {"agree": 2, "disagree": 0}, "on_each_pair's_order": {"agree": 1, "disagree": 0}, "mean_difference": 0.465, "mean_absolute_difference_as_percent_of_the_mean_size": 6.9, "mean_absolute_difference_in_changes_between_members_as_percent_of_their_mean_size": 35.1}, "RPBE against r²SCAN+rVV10": {"on_each_member's_sign": {"agree": 2, "disagree": 0}, "on_each_pair's_order": {"agree": 1, "disagree": 0}, "mean_difference": 1.19, "mean_absolute_difference_as_percent_of_the_mean_size": 17.8, "mean_absolute_difference_in_changes_between_members_as_percent_of_their_mean_size": 21.6}}}]}